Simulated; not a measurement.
{"formula": "IrMoTe4", "space_group": "P1", "property": "orbital make-up of the electronic states", "method": {"name": "r²SCAN+rVV10, with Löwdin's projections of the states", "program": "our DFT code", "known_error": "In our tests on 61 crystals, our DFT code and VASP agreed within 0.05 eV on a centre and 1 point on a share nine times in ten, but another choice of orbitals often changes a share by 10 to 60% of itself, and typically moves a centre by 0.1 eV, or by 0.3 for an early metal's d and 0.7 for a metal's p."}, "notes": ["Our DFT code projects the states on free atoms' orbitals, made orthogonal by Löwdin's method, and our own script averages over energy, so counts and shares are approximate.", "A shell's centre is the mean energy of the middle 80% of its filled states, over all its element's atoms, and its marks are the means around their 10% and 90% points. Its count includes its share of the bonds, so a formally empty shell has one too.", "Energies are from the valence-band top, and states are counted down to −12 eV, or −17 for Mo 4d, Te 5s and Te 5p. A shell may have gaps between its marks, so its centre is a mean and needn't be a level. Weight in a distant band can pull a mark far out, and the centre too.", "The shares of the highest filled and the lowest empty state are means over any states that are degenerate with them. Those within 0.3 eV can differ, since a flatter band nearby can outweigh that state.", "The rest of the states lies in shells that aren't named, such as most elements' outer s, or in no orbital, as between the atoms. Most metals' empty p shells aren't projected on, so their neighbours' counts and shares take in part of that weight.", "These states are calculated without spin–orbit coupling, which would split Ir 5d and Te 5p, and could mix or swap the make-up of the band edges.", "The remaining notes are on the crystal's structure and ground state.", "The ground state's two gaps alone don't show whether spin–orbit coupling has inverted the bands."], "caution": "The crystal's structure or ground state is in some doubt; see the notes after the results.", "values": {"filled_shells": {"Ir 5d": {"electrons_per_atom": 8.0, "centre_eV": -3.68, "lower_mark_eV": -5.7, "upper_mark_eV": -1.6}, "Mo 4d": {"electrons_per_atom": 5.4, "centre_eV": -2.74, "lower_mark_eV": -6.6, "upper_mark_eV": -0.7}, "Te 5s": {"electrons_per_atom": 1.8, "centre_eV": -11.88, "lower_mark_eV": -13.1, "upper_mark_eV": -7.4}, "Te 5p": {"electrons_per_atom": 4.1, "centre_eV": -3.64, "lower_mark_eV": -6.0, "upper_mark_eV": -1.2}}, "shares_within_0.3_eV_of_the_valence_band_top_percent": {"Te 5p": 74, "Mo 4d": 17, "Ir 5d": 5, "Te 5s": 1, "the rest": 3}, "shares_within_0.3_eV_of_the_conduction_band_bottom_percent": {"Te 5p": 38, "Mo 4d": 37, "Ir 5d": 19, "Te 5s": 2, "the rest": 5}, "shares_of_the_highest_filled_state_percent": {"Te 5p": 85, "Mo 4d": 8, "Ir 5d": 4, "the rest": 3}, "shares_of_the_lowest_empty_state_percent": {"Mo 4d": 39, "Te 5p": 37, "Ir 5d": 17, "Te 5s": 1, "the rest": 6}}, "structure": {"cell": {"a": 6.291, "b": 7.169, "c": 7.432, "alpha": 74.89, "beta": 89.98, "gamma": 77.95}, "sites": [["Ir", "1a", 0, 0, 0], ["Ir", "1a", 0.0033, 0.9942, 0.5019], ["Mo", "1a", 0.6071, 0.0085, 0.2787], ["Mo", "1a", 0.6069, 0.0097, 0.7169], ["Te", "1a", 0.1601, 0.2007, 0.6973], ["Te", "1a", 0.1608, 0.1995, 0.2025], ["Te", "1a", 0.4169, 0.7816, 0.5555], ["Te", "1a", 0.434, 0.8069, 0.0486], ["Te", "1a", 0.6307, 0.2647, 0.9339], ["Te", "1a", 0.6639, 0.3, 0.4238], ["Te", "1a", 0.9495, 0.7275, 0.8199], ["Te", "1a", 0.9534, 0.7287, 0.3173]], "relaxed_in": "r²SCAN+rVV10", "starting_structure": "a calculated one from the Alexandria database"}, "ground_state": {"method": "r²SCAN+rVV10", "program": "our DFT code", "energy_above_hull_meV_per_atom": 60, "magnetic_order": "none"}, "notes_on_the_results": {"notes": ["The remaining notes are on the crystal's structure and ground state.", "The crystal's relaxation began in space group Cm with 6 atoms in the primitive cell, and didn't keep that symmetry.", "In r²SCAN+rVV10, a gap as narrow as this crystal's is often half the real one, or less."]}, "run_times": {"this_property": ["Our DFT code, r²SCAN+rVV10 single point with density of states (12 atoms, 100 k-points, 576-point k-mesh for the density of states): 2.2 min on 16 vCPUs (Intel Xeon)."]}}